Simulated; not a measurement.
{"formula": "NaPdUS3", "space_group": "Cmcm", "property": "band gap", "method": {"name": "HSE06, without phonons or spin–orbit coupling", "program": "dft", "known_error": "We have no test on such magnets, and in our tests on four magnetic dioxides of actinides HSE06 missed the measured gap by 0.3 eV on average."}, "notes": ["Whether the gap is direct is judged in the zone of the magnetic cell, which is twice as large as the crystal's primitive cell and folds its bands.", "Spin–orbit coupling, which is left out, splits a partly filled f shell, and may change this gap markedly.", "The remaining notes are on the crystal's structure and ground state.", "A partly filled 5f shell has several states in r²SCAN, and a calculation can end in one that is up to 0.1 eV per atom above the lowest, with another gap and another ranking of the magnetic orders.", "The ground state's moments on uranium are the spins alone, without the orbital moments that spin–orbit coupling brings. The real moments on uranium, and their order, may be quite different, or they may vanish.", "r²SCAN puts the filled 5f levels of uranium too high and the empty ones too low, so the real gap may be much wider than r²SCAN's.", "r²SCAN can choose the wrong magnetic order, or give one to a crystal that really has none."], "values": {"band_gap_eV": 1.16, "gap_type": "indirect", "least_direct_gap_eV": 1.34, "band_gap_with_spin_orbit_eV": null}, "structure": {"cell": {"a": 3.98, "b": 12.708, "c": 10.253}, "sites": [["Na", "4c", 0, 0.259, 0.25], ["Pd", "4c", 0, 0.5483, 0.25], ["U", "4a", 0, 0, 0], ["S", "4c", 0, 0.9323, 0.25], ["S", "8f", 0, 0.3643, 0.5457]], "relaxed_in": "r²SCAN", "starting_structure": "a calculated one from the Open Quantum Materials Database"}, "ground_state": {"method": "r²SCAN", "program": "dft", "energy_above_hull_meV_per_atom": 56, "band_gap_eV": 0.53, "band_gap_with_spin_orbit_eV": 0.41, "magnetic_order": "antiferromagnetic"}, "notes_on_the_results": {"notes": ["HSE06 with spin–orbit coupling isn't set up here for magnets. The change that the coupling makes in r²SCAN would leave a gap of 1.05 eV, but what it does to this partly filled shell there needn't hold in HSE06."]}, "run_times": {"this_property": ["HSE06 single point with band energies, with its SCF unconverged (24 atoms, 12 k-points, bands at 9 k-points, spin-polarised): 3.7 min on 16 vCPUs (Intel Xeon).", "HSE06 single point with band energies, 2 runs (24 atoms, 12 k-points, bands at 9 k-points, spin-polarised): 21 to 24 min each on 16 vCPUs (Intel Xeon).", "PBEsol+U single point, 2 runs (24 atoms, 6 k-points, spin-polarised): 49 to 65 s each on 4 vCPUs (Intel Xeon).", "PBEsol+U single point (24 atoms, 6 k-points, spin-polarised): 73 s on 16 vCPUs (Intel Xeon).", "PBEsol+U search for the lowest filling of the orbitals (24 atoms, 6 k-points, spin-polarised, light settings): 5.9 min on 4 vCPUs (Intel Xeon).", "Together these used 14 vCPU-hours."]}}